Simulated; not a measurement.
{"formula": "Ag2HgSnTe2Se2", "space_group": "C2", "property": "point defect", "of": {"defect": "Te vacancy"}, "method": {"name": "r²SCAN+rVV10 supercell at one k-point, searched from several starting structures in PBEsol, corrected for its size, and set against HSE06's band edges", "program": "VASP 6.6.1, with our DFT code for the band edges and the permittivity, and pydefect 0.10.1 for the correction", "known_error": "Seven anion vacancies' levels were 0.6 eV from measured ones on average; formation energies were 0.5 eV off for Schottky and Frenkel pairs, nearly all in halides, and a like calculation of neutral oxygen vacancies was 0.8 eV off."}, "notes": ["The remaining notes are on the crystal's structure and ground state.", "r²SCAN+rVV10 puts Cu's and Ag's filled d levels too high, so such a compound's gap is typically 0.6 to 1.1 eV too narrow, and can close.", "With spin–orbit coupling a gap in r²SCAN+rVV10 is usually too narrow, so it needn't be nearer the real one than the gap without."], "caution": "Some of these results are doubtful; see the notes after them.", "values": {"host_band_gap_eV": 0.45, "stable_charges": [0], "further_charges_may_be_stable": true, "transition_levels": [], "formation_energy_with_fermi_level_at_valence_band_top_eV": {"0": 1.33}, "formation_energy_with_fermi_level_in_mid_gap_eV": 1.33, "growth_for_these_energies": {"favours_the_defect": "most", "chemical_potentials_from_elements_at_0_K_eV": {"Te": -0.05}, "in_equilibrium_with": ["the phases into which the crystal would decompose, in its place", "solid Ag₂Te from the Materials Project", "solid SnSe₂ from the Materials Project", "solid AgSnSe₂ from the Materials Project"]}, "opposite_growth": {"chemical_potentials_from_elements_at_0_K_eV": {"Te": 0.0}, "in_equilibrium_with": ["the phases into which the crystal would decompose, in its place", "elemental Te"], "adds_to_formation_energy_eV": 0.05}}, "structure": {"cell": {"a": 13.912, "b": 6.209, "c": 6.188, "beta": 115.49}, "sites": [["Ag", "4c", 0.248, 0, 0.2865], ["Hg", "2a", 0, 0.5561, 0], ["Sn", "2b", 0, 0.0571, 0.5], ["Te", "4c", 0.1367, 0.7865, 0.861], ["Se", "4c", 0.1193, 0.2726, 0.3583]], "relaxed_in": "r²SCAN+rVV10", "starting_structure": "a calculated one from the Open Quantum Materials Database"}, "ground_state": {"method": "r²SCAN+rVV10", "program": "our DFT code", "energy_above_hull_meV_per_atom": 39, "magnetic_order": "none"}, "notes_on_the_results": {"notes": ["Charges from +2 to 0 were calculated, in a supercell of 48 atoms whose images lie 11.7 Å apart. There, at one mean-value k-point, away from Γ, VASP relaxed six defect structures with PBEsol, and then, with r²SCAN+rVV10, the best at each charge that the defect held. A relaxation stops, often at its first step in the second functional, once it is predicted to gain under 4 meV more in the first or 8 meV in the second, and that gain is counted. One that runs out of steps may have up to 50 meV left. The size correction (after Kumagai and Oba) uses a static permittivity taken as 14.1 to 17.1 by axis. In our DFT code's perturbation theory with r²SCAN a polar vibration is too near zero in frequency to fix the permittivity, and that vibration is taken as real and very soft. That functional gives this crystal a direct gap of only 0.13 eV, so the permittivity is a rough one, from a coarse k-mesh that avoids the points of high symmetry.", "Aligned by the mean electrostatic potential, HSE06's valence-band top lies 0.30 eV below r²SCAN+rVV10's, and its conduction-band bottom 0.05 eV above r²SCAN+rVV10's, whose gap is 0.11 eV with the supercell's settings. Spin–orbit coupling is left out, and may narrow that gap by up to a few tenths of an eV. Unless it is said below, a deep level stays put while those edges move, so its depth changes by that edge's shift.", "The defect is neutral at every Fermi level, with no level in the gap.", "At a charge of 0, its 2 nearest Ag (at first 2.75 to 2.80 Å away) move by 0.2 to 0.8 Å outwards, its nearest Hg (at first 2.79 Å away) moves about 0.8 Å outwards, and its nearest Sn (at first 2.79 Å away) moves about 0.7 Å inwards.", "These energies put the crystal 39 meV per atom above its competing phases of other formulas, so it is taken as level with them, which narrows the chemical potentials' range or fixes them.", "No run was made at a negative charge, since the search stops where PBEsol shows no level of the defect's own for more electrons, so such a state isn't ruled out.", "The remaining notes are on the crystal's structure and ground state.", "The crystal's relaxation moved far from the starting structure."]}, "run_times": {"this_property": ["Our DFT code, r²SCAN single point, 2 runs (8 atoms): 8 s (36 k-points) and 21 s (144 k-points) on 4 vCPUs (AMD EPYC).", "Our DFT code, r²SCAN single point with band energies (8 atoms, 96 k-points, bands at 141 k-points): 19 s on 16 vCPUs (AMD EPYC).", "Our DFT code, r²SCAN single point with band energies, 2 runs (8 atoms, 96 k-points, bands at 5 k-points): 23 to 25 s each on 4 vCPUs (AMD EPYC).", "Our DFT code, HSE06 single point with band energies, 2 runs (8 atoms, 60 k-points): 96 s (bands at 1 k-point) and 2.5 min (bands at 5 k-points) on 16 vCPUs.", "Our DFT code, HSE06 single point (8 atoms, 60 k-points): 2.1 min on 16 vCPUs (AMD EPYC).", "Our DFT code, r²SCAN single point with band energies (8 atoms, 75 k-points, bands at 4 k-points): 12 s on 4 vCPUs (AMD EPYC 9R45).", "Our DFT code, r²SCAN DFPT permittivity and Born charges with their ground state (8 atoms, 32 k-points): 10 min on 4 vCPUs (Intel Xeon 6975P-C).", "Our DFT code, r²SCAN DFPT Γ-point phonons with their ground state (8 atoms, 32 k-points): 97 s on 4 vCPUs (Intel Xeon 6975P-C).", "pydefect, finite-size charge corrections, 3 runs: 2 s each on 4 vCPUs, summing to 6 s.", "Its runs, timed or not, include those on the perfect crystal, and any on an element, but not those behind its hull of competing phases."]}}